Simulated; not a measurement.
{"formula": "Ga3AlAs4", "space_group": "P-43m", "property": "a dopant's or impurity's charge states, levels and formation energy", "of": {"defect": "Na on Ga's site"}, "series": ["Guests on Ga's site in Ga3AlAs4 (P-43m)", "Na on Ga's site in different crystals"], "results": {"r²SCAN": {"method": {"name": "r²SCAN supercell at one k-point, searched from several starting structures in PBEsol, corrected for its size, and set against HSE06's band edges, with the energies of the states that are stable or nearly so from a larger supercell of 96 atoms at four k-points", "program": "VASP 6.6.1 for the supercells and the alignment of the band edges, and our DFT code for the host's permittivities, gap in HSE06 and competing phases, with our own scripts for the search, the relaxations and the size correction", "known_error": "As it's run here, against 16 measured levels of s and p elements on a site (12 in Si or Ge), this method was 0.09 eV off on average, or 7% of the gap (34% at worst), where guessing mid-gap is 31% off. That passed our mark. It gave no value for 2 more. The tests of the method as it's run here weren't blind: the calculation, and our rules for which values count, were refined after results on those cases had been seen, though nothing was fitted to them. Formation energies were checked only for 8 interstitial 3d metals in Si, and were 0.43 eV (16%) from measured ones on average, and mostly too low.", "formation_energies": "They are VASP's, all raised by 0.02 eV, which is our DFT code's difference from it on single points at a charge of −2, each with its own elements. That is because VASP's PAW files here are lighter."}, "values": {"host_band_gap_in_HSE06_eV": 1.67, "stable_charges": [0, -1, -2], "transition_levels": [{"charges": "0/-1", "above_valence_band_eV": 0.37, "below_conduction_band_eV": 1.3}, {"charges": "-1/-2", "above_valence_band_eV": 0.66, "below_conduction_band_eV": 1.01}], "formation_energy_with_fermi_level_at_valence_band_top_eV": {"+1": 3.0, "0": 2.69, "-1": 3.06, "-2": 3.72}, "formation_energy_with_fermi_level_in_mid_gap_eV": 2.05, "growth_for_these_energies": {"favours_the_defect": "most", "chemical_potentials_from_elements_at_0_K_eV": {"Na": -0.85, "Ga": -0.72}, "in_equilibrium_with": ["solid GaAs from the Materials Project", "solid NaAs from the Materials Project"]}, "unpaired_electrons": {"0": 2, "-1": 1, "-2": 0}}, "bader_charges": {"method": "Bader's partition of r²SCAN's density in our DFT code, on VASP's structures and spins, in units of e. They are usually much smaller than formal charges.", "by_the_cell's_charge": {"0": {"guest": 0.79, "atom_that_it_replaces": 0.77, "nearest_neighbours": [{"element": "As", "count": 4, "mean_charge": -1.14, "in_the_perfect_crystal": -1.1}]}, "−1": {"guest": 0.79, "atom_that_it_replaces": 0.77, "nearest_neighbours": [{"element": "As", "count": 4, "mean_charge": -1.22, "in_the_perfect_crystal": -1.1}]}, "−2": {"guest": 0.78, "atom_that_it_replaces": 0.77, "nearest_neighbours": [{"element": "As", "count": 4, "mean_charge": -1.31, "in_the_perfect_crystal": -1.1}]}}}, "second_code": {"method": "Our DFT code repeated the stable states in r²SCAN as single points on VASP's structures and spins, with its own PAW files and its own energies of the elements. It then searched each for a lower electronic state, with the spin free and the atoms held. The structures, the band edges, any change in a larger supercell and any hydrogen-like estimate are taken from the first calculation, so those aren't checked.", "levels_above_valence_band": {"(0/−1)": {"VASP_eV": 0.37, "dft_eV": 0.36, "difference_as_percent_of_the_gap": -0.1}, "(−1/−2)": {"VASP_eV": 0.66, "dft_eV": 0.66, "difference_as_percent_of_the_gap": 0.0}}, "formation_energy_from_the_elements_in_mid_gap": {"VASP_eV": 1.91, "dft_eV": 1.93, "difference_as_percent": 1.1}, "search_by_charge": {"0": "It found no state more than 0.05 eV lower.", "−1": "It found no state more than 0.05 eV lower.", "−2": "It found no state more than 0.05 eV lower."}}, "g0w0": {"method": "Our DFT code ran G₀W₀ from r²SCAN, without spin–orbit coupling, on the host's own cell, with a k-mesh of 3×3×3, and on the defect's closed shells, with the supercell's 48 sites and one k-point. A closed shell's quasiparticle gives the level with the atoms held, and our own code corrects that for the cell's size, taking its charge as a point. VASP's energy of the relaxation that follows is added where an electron leaves, and subtracted where one arrives. A level that takes several electrons at once is the mean of its steps. These levels weren't converged in the cell's size or checked against measurements, and a d or f level can depend strongly on the functional from which G₀W₀ starts.", "host's_gap_eV": 1.77, "levels": {"(−1/−2)": {"r²SCAN's_level_as_percent_of_HSE06's_gap": 40, "G₀W₀'s_level_above_its_valence_band_eV": 0.69, "as_percent_of_its_gap": 39, "steps": [{"from_charge": -2, "to_charge": -1, "G₀W₀'s_level_with_the_atoms_held_eV": 0.43, "r²SCAN's_relaxation_energy_eV": 0.17, "change_in_a_larger_supercell_eV": 0.09}]}}}}, "HSE06": {"method": {"name": "HSE06 supercell at one k-point, with the atoms relaxed from where r²SCAN left them after a search in PBEsol, and corrected for its size, with r²SCAN's changes of energy in a larger supercell of 96 atoms at four k-points", "program": "Our DFT code, after the semilocal runs in VASP 6.6.1, with our own scripts for the search, the relaxations and the size correction", "known_error": "As it's run here, against 18 measured levels of s and p elements on a site (13 in Si or Ge), this method was 0.08 eV off on average, or 9% of the gap (36% at worst), and mostly too high, where guessing mid-gap is 32% off. That passed our mark. The tests of the method as it's run here weren't blind: the calculation, and our rules for which values count, were refined after results on those cases had been seen, though nothing was fitted to them."}, "values": {"host_band_gap_eV": 1.67, "stable_charges": [0, -1, -2], "transition_levels": [{"charges": "0/-1", "above_valence_band_eV": 0.35, "below_conduction_band_eV": 1.32}, {"charges": "-1/-2", "above_valence_band_eV": 0.66, "below_conduction_band_eV": 1.02}], "capture_of_a_carrier": {"check_of_the_relaxation_energy": {"method": "r²SCAN in VASP, on its own structures, corrected for each cell's size", "in_the_first_supercell_at_one_k_point_eV": 0.21, "in_96_atoms_with_four_k_points_eV": 0.18}, "charge_before": -1, "captures": "electron", "zero_phonon_line_eV": 1.02, "relaxation_energy_eV": 0.22, "mean_phonon_energy_meV": 23, "huang_rhys_factor": 9.9, "classical_barrier_to_nonradiative_capture_eV": 0.7, "emission_peak_if_radiative_eV": 0.79, "emission_width_at_300_K_eV": 0.26}}}, "DD-RSH-CAM": {"method": {"name": "DD-RSH-CAM supercell at one k-point, with the atoms relaxed from where r²SCAN left them after a search in PBEsol, and corrected for its size, with r²SCAN's changes of energy in a larger supercell of 96 atoms at four k-points", "program": "Our DFT code, after the semilocal runs in VASP 6.6.1, with our own scripts for the search, the relaxations and the size correction", "known_error": "As it's run here, against 16 measured levels of s and p elements on a site (13 in Si or Ge), this method was 0.10 eV off on average, or 10% of the gap (42% at worst), and mostly too high, where guessing mid-gap is 31% off. That passed our mark. It gave no value for 2 more. The tests of the method as it's run here weren't blind: the calculation, and our rules for which values count, were refined after results on those cases had been seen, though nothing was fitted to them."}, "values": {"host_band_gap_eV": 1.89, "stable_charges": [0, -1, -2], "transition_levels": [{"charges": "0/-1", "above_valence_band_eV": 0.4, "below_conduction_band_eV": 1.49}, {"charges": "-1/-2", "above_valence_band_eV": 0.72, "below_conduction_band_eV": 1.17}], "capture_of_a_carrier": {"check_of_the_relaxation_energy": {"method": "r²SCAN in VASP, on its own structures, corrected for each cell's size", "in_the_first_supercell_at_one_k_point_eV": 0.21, "in_96_atoms_with_four_k_points_eV": 0.18}, "charge_before": -1, "captures": "electron", "zero_phonon_line_eV": 1.17, "relaxation_energy_eV": 0.21, "mean_phonon_energy_meV": 22, "huang_rhys_factor": 9.3, "classical_barrier_to_nonradiative_capture_eV": 1.11, "emission_peak_if_radiative_eV": 0.96, "emission_width_at_300_K_eV": 0.25}}}}, "formation_energy_from_the_elements_in_mid_gap": {"about": "The guest comes from its element at 0 K, and any atom that it replaces returns to its own, so no compound limits their chemical potentials. The Fermi level is in the middle of HSE06's gap, and each method has its own lowest charge there. The elements have r²SCAN's structures and magnetic orders in each method, but for weak moments and moves worth under 0.05 eV, and any change that r²SCAN found in a larger supercell is added in each. Unless it's noted otherwise, the r²SCAN and rev-vdW-DF2 values are VASP's, shifted by our DFT code's difference from it on single points in r²SCAN. The HSE06 value comes from the same code and supercells as its levels, with no dispersion forces. The rev-vdW-DF2 value comes from single points in VASP on r²SCAN's structures and spins, at each charge within 0.5 eV of the lowest in r²SCAN. HSE06's and rev-vdW-DF2's formation energies haven't been checked against measurements.", "r²SCAN": {"program": "VASP, shifted towards our DFT code", "charge": -2, "energy_eV": 1.93}, "HSE06": {"program": "our DFT code", "charge": -2, "energy_eV": 2.25, "by_charge_with_fermi_level_at_valence_band_top_eV": {"0": 2.91, "−1": 3.26, "−2": 3.92}}, "rev-vdW-DF2": {"program": "VASP, shifted towards our DFT code", "charge": -2, "energy_eV": 1.96}, "agreement": {"on_the_sign": "they agree", "spread_eV": 0.32, "spread_as_percent_of_the_mean_size": 16}}, "explaining_quantities": {"about": "These are for the first supercell, and the charges that came out stable, except those whose energy is only an estimate. Each functional relaxes from the last one's structure, and stops once it's predicted to gain under 8 meV more (16 in r²SCAN, after its first step), so distances may be a few hundredths of an Å off its own minimum, or still the last one's. One k-point can split bonds that should be equal, by as much as 6% for a soft centre in a narrow gap, and so a splitting of that size doesn't show a real distortion. A guest's move off its site may be false too. Orbitals are Kohn–Sham ones at the supercell's one k-point, which misses the band edges, and count from that functional's own valence-band top with no correction for the cell's charge, so they aren't transition levels. The nearest atoms needn't all be bonded.", "host_band_edges_on_r²SCAN's_structure_with_the_mean_potentials_aligned": {"r²SCAN": {"valence_band_top_eV": 0.0, "conduction_band_bottom_eV": 1.28}, "HSE06": {"valence_band_top_eV": -0.18, "conduction_band_bottom_eV": 1.49}}, "host_static_permittivity_in_r²SCAN_principal_values": [12.6, 12.6, 12.6], "r²SCAN": {"moments_and_shares": "within VASP's atomic spheres", "nearest_atoms_of_the_replaced_atom_Å": {"As": [2.46, 2.46, 2.46, 2.46]}, "by_charge": {"0": {"nearest_atoms_Å": {"As": [2.72, 2.72, 2.72, 2.73]}, "guest_off_its_site_Å": 0.41, "largest_move_of_a_host_atom_Å": 0.48, "the_cell's_moment_μB": 2, "moment_on_the_guest_μB": 0.02, "highest_filled_orbital": {"eV": -0.3, "percent_on_the_guest": 1}, "lowest_empty_orbital": {"eV": 0.17, "percent_on_the_guest": 2}}, "-1": {"nearest_atoms_Å": {"As": [2.65, 2.68, 2.68, 2.69]}, "guest_off_its_site_Å": 0.39, "largest_move_of_a_host_atom_Å": 0.6, "the_cell's_moment_μB": 1, "moment_on_the_guest_μB": 0.01, "highest_filled_orbital": {"eV": -0.07, "percent_on_the_guest": 2}, "lowest_empty_orbital": {"eV": 0.25, "percent_on_the_guest": 2}}, "-2": {"no_atom_moved_in_this_functional": true, "nearest_atoms_Å": {"As": [2.61, 2.61, 2.61, 2.61]}, "guest_off_its_site_Å": 0.03, "largest_move_of_a_host_atom_Å": 0.18, "the_cell's_moment_μB": 0, "highest_filled_orbital": {"eV": -0.01, "percent_on_the_guest": 2}, "lowest_empty_orbital": {"eV": 2.04, "percent_on_the_guest": 0}}}}, "HSE06": {"moments_and_shares": "Hirshfeld's and Voronoi's, in our DFT code", "nearest_atoms_of_the_replaced_atom_Å": {"As": [2.46, 2.46, 2.46, 2.46]}, "by_charge": {"0": {"nearest_atoms_Å": {"As": [2.71, 2.71, 2.74, 2.74]}, "guest_off_its_site_Å": 0.42, "largest_move_of_a_host_atom_Å": 0.5, "the_cell's_moment_μB": 2, "moment_on_the_guest_μB": 0.09, "highest_filled_orbital": {"eV": -0.35, "percent_on_the_guest": 4}, "lowest_empty_orbital": {"eV": 0.54, "percent_on_the_guest": 8}}, "-1": {"nearest_atoms_Å": {"As": [2.65, 2.67, 2.68, 2.69]}, "guest_off_its_site_Å": 0.37, "largest_move_of_a_host_atom_Å": 0.61, "the_cell's_moment_μB": 1, "moment_on_the_guest_μB": 0.05, "highest_filled_orbital": {"eV": -0.15, "percent_on_the_guest": 5}, "lowest_empty_orbital": {"eV": 0.62, "percent_on_the_guest": 8}}, "-2": {"nearest_atoms_Å": {"As": [2.62, 2.62, 2.62, 2.63]}, "guest_off_its_site_Å": 0.03, "largest_move_of_a_host_atom_Å": 0.19, "the_cell's_moment_μB": 0, "highest_filled_orbital": {"eV": -0.06, "percent_on_the_guest": 6}, "lowest_empty_orbital": {"eV": 2.38, "percent_on_the_guest": 1}}}}, "DD-RSH-CAM": {"moments_and_shares": "Hirshfeld's and Voronoi's, in our DFT code", "nearest_atoms_of_the_replaced_atom_Å": {"As": [2.46, 2.46, 2.46, 2.46]}, "by_charge": {"0": {"nearest_atoms_Å": {"As": [2.7, 2.7, 2.72, 2.72]}, "guest_off_its_site_Å": 0.42, "largest_move_of_a_host_atom_Å": 0.48, "the_cell's_moment_μB": 2, "moment_on_the_guest_μB": 0.09, "highest_filled_orbital": {"eV": -0.33, "percent_on_the_guest": 5}, "lowest_empty_orbital": {"eV": 0.6, "percent_on_the_guest": 8}}, "-1": {"nearest_atoms_Å": {"As": [2.64, 2.66, 2.67, 2.68]}, "guest_off_its_site_Å": 0.39, "largest_move_of_a_host_atom_Å": 0.6, "the_cell's_moment_μB": 1, "moment_on_the_guest_μB": 0.05, "highest_filled_orbital": {"eV": -0.13, "percent_on_the_guest": 5}, "lowest_empty_orbital": {"eV": 0.69, "percent_on_the_guest": 8}}, "-2": {"nearest_atoms_Å": {"As": [2.61, 2.61, 2.61, 2.61]}, "guest_off_its_site_Å": 0.04, "largest_move_of_a_host_atom_Å": 0.17, "the_cell's_moment_μB": 0, "highest_filled_orbital": {"eV": -0.04, "percent_on_the_guest": 6}, "lowest_empty_orbital": {"eV": 2.42, "percent_on_the_guest": 1}}}}}, "structure": {"host": {"relaxed_in": "r²SCAN", "relaxed_by": "our DFT code", "cell": {"a": 5.671}, "sites": [["Ga", "3c", 0, 0.5, 0.5], ["Al", "1a", 0, 0, 0], ["As", "4e", 0.2498, 0.2498, 0.2498]], "starting_structure": "an ordered model of a disordered alloy, made by putting other elements into a structure from the Materials Project or the Crystallography Open Database and relaxing it with the learned potential PET-OMat"}, "defect_in_r²SCAN": {"supercell_vectors_Å": [[-5.671, -5.671, 5.671], [-5.671, 5.671, 5.671], [-5.671, 0.0, -11.342]], "the_16_nearest_atoms_from_the_guest_by_charge_Å": {"0": [["As", -1.42, -1.84, 1.41], ["As", 1.42, -1.83, -1.43], ["As", 1.72, 1.26, 1.7], ["As", -1.7, 1.25, -1.72], ["Al", -0.03, 2.46, 2.89], ["Al", 0.04, 2.46, -2.91], ["Ga", -2.91, 2.46, 0.02], ["Ga", 2.92, 2.46, -0.04], ["Ga", -2.83, -0.49, 2.81], ["Ga", 2.84, -0.49, -2.83], ["Ga", 2.9, -0.49, 2.89], ["Ga", -2.89, -0.49, -2.91], ["Al", -0.04, -3.25, 2.8], ["Ga", -2.8, -3.26, 0.04], ["Ga", 2.81, -3.25, -0.06], ["Al", 0.05, -3.25, -2.82]], "-1": [["As", -1.64, 1.2, -1.7], ["As", 1.59, 1.48, 1.56], ["As", -1.61, -1.76, 1.23], ["As", 1.25, -1.74, -1.63], ["Al", -0.22, 2.63, 2.69], ["Ga", 2.74, 2.62, -0.26], ["Ga", 2.73, -0.34, 2.69], ["Ga", -3.02, 2.55, -0.28], ["Ga", -3.01, -0.37, 2.59], ["Al", -0.23, 2.56, -3.07], ["Ga", 2.64, -0.36, -3.03], ["Al", -0.23, -3.15, 2.62], ["Ga", 2.65, -3.14, -0.29], ["Ga", -2.99, -0.25, -3.05], ["Ga", -3.0, -3.14, -0.16], ["Al", -0.13, -3.13, -3.04]], "-2": [["As", 1.51, 1.49, 1.51], ["As", -1.49, 1.49, -1.54], ["As", 1.47, -1.56, -1.49], ["As", -1.47, -1.58, 1.48], ["Ga", -2.84, -0.11, 2.8], ["Ga", -2.84, 2.81, -0.06], ["Al", 0.05, 2.83, 2.84], ["Ga", 2.86, 2.82, 0.03], ["Ga", 2.84, -0.11, -2.83], ["Ga", 2.85, 0.01, 2.84], ["Al", -0.04, 2.83, -2.87], ["Ga", -2.84, 0.01, -2.87], ["Ga", 2.86, -2.92, -0.08], ["Ga", -2.85, -2.92, 0.05], ["Al", -0.06, -2.92, 2.85], ["Al", 0.06, -2.92, -2.88]]}}}, "notes": {"on all the methods": ["Charges from +4 to −2 were calculated, in a supercell of 48 atoms whose images lie 9.8 Å apart. There, at one mean-value k-point, away from Γ, VASP relaxed 59 defect structures with PBEsol, and then, with r²SCAN, the best at each charge that the defect held. A relaxation stops, often at its first step in the second functional, once it is predicted to gain under 4 meV more in the first or 8 meV in the second (16 after its first step), and that gain is counted. One that runs out of steps may have up to 50 meV left. The size correction (after Kumagai and Oba) uses a static permittivity of 12.6. Of the structures in PBEsol, 32 began from random distortions, at charges of +1, 0, −1 and −2. Where PBEsol left other forms near the best there, the lowest few were relaxed in r²SCAN too. That stage found no clearly lower state that is counted. Since the first supercell's size can decide between close structures, one more of them, at a charge of −1, was relaxed in r²SCAN in a larger one too. That gave no usable energy. Afterwards the best structure was relaxed again in r²SCAN with another net moment: 2 μB at +2. Such starting structures were picked by the spins that a hybrid or a second code had found in a first pass, by close d orbitals, or by the next charge's new spin. That gave a lower state, in the first supercell by 0.42 eV at +2 (from 0 to 2 μB).", "Only the nearest neighbours are listed, so longer bonds may be left out.", "Every value leaves out spin–orbit coupling, which in r²SCAN narrows the host's gap by 0.10 eV (8%).", "The host was relaxed with its symmetry kept. On a coarser k-mesh that both codes took, VASP's gap with the supercell's PAW files differs from our DFT code's in HSE06 by −0.017 eV (−1.0%), and in DD-RSH-CAM by −0.084 eV (−4.5%). The conduction-band bottom is set by our DFT code's gap, so depths below it from VASP's cells would change by as much against VASP's own.", "DD-RSH-CAM's share of exact exchange comes from the electronic permittivity in r²SCAN, and wasn't made self-consistent. Fitted to the screening in the random-phase approximation on r²SCAN's bands, its inverse range is 1.20 Å⁻¹.", "The search can still miss a lower structure. In 91 settled defects of a random sample, twelve further random starting structures at each charge that they held lowered the least energy at some Fermi level by over 0.1 eV in 11, in r²SCAN's first supercell. The median of those falls was 0.4 eV (17% of the gap), and the largest 1.9 eV. Counting unstable charges too, 27 of 424 states fell by over 0.1 eV. This record's values include no such further random structures.", "To scale any error here, 0.1 eV is 6% of this crystal's gap in HSE06. The tests and other runs of ours that the methods' notes cite mostly used earlier builds of the programs."], "on r²SCAN": ["Aligned by the mean electrostatic potential, HSE06's valence-band top lies 0.18 eV below r²SCAN's, and its conduction-band bottom 0.21 eV above r²SCAN's, whose gap is 1.28 eV with the supercell's settings. Unless it is said below, a deep level stays put while those edges move, so its depth changes by that edge's shift.", "With r²SCAN, VASP also relaxed the states that are stable or nearly so in a larger supercell, of 96 atoms whose images lie 13.9 Å apart, and corrected them likewise. That changed their energies by −0.12 eV at 0, −0.05 eV at −1, +0.02 eV at −1 with the hole trapped and +0.03 eV at −2. In that cell they and the perfect crystal were last relaxed with four k-points in place of one, which by itself changed their energies by up to 0.06 eV, except that a state with a trapped or a widely spread carrier kept one, and takes that change from a state without it. The results include those changes, while the structures and the relaxation that follows a capture are the first cell's. Any other charge takes the change of the nearest one that was repeated without a trapped carrier. Counting from the valence-band top, the first cell alone gave (0/−1) unsettled at 0.23 eV; (−1/−2) at 0.65 eV. A still larger cell might move (0/−1) by up to as much again, either way.", "Where one more hole or electron leaves the structure and the other spins much as they were, the number of such carriers that are taken to move with their band edge grows by at most one, and beyond the stable charges it doesn't fall. ", "No positive state was found to be stable in the gap (though the crossing (+1/0) lies only 0.31 eV inside the valence band).", "At a charge of −2, it has 4 As at 2.61 Å, where Ga had 4 As at 2.46 Å. At a charge of −1, with one unpaired electron and 52% of the atoms' spin on one As, it has 4 As at 2.65 to 2.69 Å, where Ga had 4 As at 2.46 Å, and lies 0.4 Å off the site. At a charge of 0, with two unpaired electrons and 53% of the atoms' spin on two As, it has 4 As at 2.72 Å, where Ga had 4 As at 2.46 Å, and lies 0.4 Å off the site.", "These energies put the crystal 3 meV per atom above its competing phases of other formulas, which is within the functional's error, so it is taken as level with them, which narrows the chemical potentials' range or fixes them.", "The atoms then move, by 4.7 amu^½ Å in mass-weighted distance, and give 0.21 eV to phonons, so the emission peaks at 0.80 eV. By the forces that set off that motion, the phonons' mean energy is 21 meV, and so the Huang–Rhys factor is 9.8. That makes the band 0.16 eV wide at half its height in the cold, and 0.25 eV at 300 K. The two states' parabolas cross 0.78 eV up, which is the classical barrier to capture without light. Any error in HSE06's gap passes into these energies. Stiff modes rule the phonons' mean energy, so the Huang–Rhys factor is a lower bound. In our tests of an earlier version of this method in GaN, emission peaks were 0.15 to 0.9 eV too low, or 4 to 26% of its gap.", "These numbers aren't settled, and are only for information. With the Fermi level at the valence-band top, the formation energy came out at 5.89 eV at a charge of +4.", "At a charge of +2 and +1, where it isn't stable, the last carriers may be the band's own, which only so small a cell holds near the defect.", "The chemical potentials rest on energies at 0 K in r²SCAN, by our DFT code, of the elements, the host and any competing phases, each relaxed within its symmetry and searched for lower magnetic states in small cells. Those phases were picked from lists of known and predicted crystals by earlier calculations and learned potentials' estimates, so one may have been missed. Unmeasured cells that seem to be only the host with a little of the guest weren't counted.", "The formation energy depends only on the difference between the two chemical potentials, and other pairs may give the same."], "on HSE06": ["Our DFT code then relaxed the perfect cell and nine of the defect's structures in HSE06, on the same lattice. The perfect cell's atoms hardly moved. The valence-band top and the gap of 1.67 eV are HSE06's by our DFT code for the crystal's own cell, whose atoms were relaxed likewise, but on a k-mesh and with its symmetry kept. That hardly changed the gap.", "At each structure's end our DFT code searched for a lower electronic state, with the net spin free. The atoms were held in that search, so it can miss a state that is lower only once they have moved. For the states that count it found none more than 0.03 eV lower.", "With r²SCAN, VASP also relaxed the states that are stable or nearly so in a larger supercell, of 96 atoms whose images lie 13.9 Å apart, and corrected them likewise. That changed their energies by −0.12 eV at 0, −0.05 eV at −1 and +0.03 eV at −2. In that cell they and the perfect crystal were last relaxed with four k-points in place of one, which by itself changed their energies by up to 0.06 eV, except that a state with a trapped or a widely spread carrier kept one, and takes that change from a state without it. HSE06 wasn't run in that cell, and its energies at those charges are given the same changes. A still larger cell might move a level by up to as much again, either way. Any other charge takes the change of the nearest one that was repeated without a trapped carrier. Where its own hole is spread and not trapped, that state takes the change of the one without it.", "As the Fermi level rises through the gap, the defect's charge goes from 0 to −1, then −2. (0/−1) lies 0.35 eV above the valence-band top and 1.32 eV below the conduction-band bottom. (−1/−2) lies 0.66 eV above the valence-band top and 1.02 eV below the conduction-band bottom. No positive state was found to be stable in the gap (though the crossing (+1/0) lies only 0.18 eV inside the valence band).", "Counting from the valence-band top, the study from r²SCAN's energies, in the same gap, has (0/−1) at 0.37 eV; (−1/−2) at 0.66 eV.", "At a charge of −2, it has 4 As at 2.62 Å, where Ga had 4 As at 2.46 Å. At a charge of −1, with one unpaired electron and 53% of the atoms' spin on one As, it has 4 As at 2.65 to 2.69 Å, where Ga had 4 As at 2.46 Å, and lies 0.4 Å off the site. At a charge of 0, with two unpaired electrons and 54% of the atoms' spin on two As, it has 4 As at 2.71 to 2.74 Å, where Ga had 4 As at 2.46 Å, and lies 0.4 Å off the site.", "The defect's own relaxation in HSE06 gained 0.01 eV at +4, 0.02 eV at +2, 0.01 eV at +1, 0.01 eV at 0, 0.01 eV at −1 and 0.01 eV at −2.", "At a charge of −1 the defect can capture an electron from the conduction-band bottom, which frees 1.02 eV. The atoms then move, by 4.7 amu^½ Å in mass-weighted distance, and give 0.22 eV to phonons, so the emission peaks at 0.79 eV. By the forces that set off that motion, the phonons' mean energy is 23 meV, and so the Huang–Rhys factor is 9.9. That makes the band 0.17 eV wide at half its height in the cold, and 0.26 eV at 300 K. The two states' parabolas cross 0.70 eV up, which is the classical barrier to capture without light. Any error in HSE06's gap passes into these energies. Stiff modes rule the phonons' mean energy, so the Huang–Rhys factor is a lower bound. This hybrid's light, as it's calculated here, wasn't checked against measurement.", "The search can miss holes that are trapped on separate anions, and the hybrid was given a further start for them only where its notes say so, on one choice of atoms. So a state with several holes may lie lower than any here, by some tenths of an eV or more, which would move or add levels on the valence band's side."], "on DD-RSH-CAM": ["Our DFT code then relaxed the perfect cell and nine of the defect's structures in DD-RSH-CAM, on the same lattice. The perfect cell's atoms moved by up to 0.01 Å, which gained 0.01 eV, and the defect's structures were given the same moves beforehand. The valence-band top and the gap of 1.89 eV are DD-RSH-CAM's by our DFT code for the crystal's own cell, whose atoms were relaxed likewise, but on a k-mesh and with its symmetry kept. That widened the gap by 0.01 eV. DD-RSH-CAM's share of exact exchange falls from 100% at short range to 9% at long range, which is the inverse of the crystal's electronic permittivity, and is half way between at 0.4 Å.", "At each structure's end our DFT code searched for a lower electronic state, with the net spin free. The atoms were held in that search, so it can miss a state that is lower only once they have moved. At a charge of +2 the state that counts is that search's, with opposed moments and no net spin, and lies 0.23 eV below the state with no net spin from which the search began, which is part of its gain on relaxing.", "With r²SCAN, VASP also relaxed the states that are stable or nearly so in a larger supercell, of 96 atoms whose images lie 13.9 Å apart, and corrected them likewise. That changed their energies by −0.12 eV at 0, −0.05 eV at −1 and +0.03 eV at −2. In that cell they and the perfect crystal were last relaxed with four k-points in place of one, which by itself changed their energies by up to 0.06 eV, except that a state with a trapped or a widely spread carrier kept one, and takes that change from a state without it. DD-RSH-CAM wasn't run in that cell, and its energies at those charges are given the same changes. A still larger cell might move a level by up to as much again, either way. Any other charge takes the change of the nearest one that was repeated without a trapped carrier. Where its own hole is spread and not trapped, that state takes the change of the one without it.", "As the Fermi level rises through the gap, the defect's charge goes from 0 to −1, then −2. (0/−1) lies 0.40 eV above the valence-band top and 1.49 eV below the conduction-band bottom. (−1/−2) lies 0.72 eV above the valence-band top and 1.17 eV below the conduction-band bottom. No positive state was found to be stable in the gap (though the crossing (+1/0) lies only 0.12 eV inside the valence band).", "Counting from the valence-band top, the study from r²SCAN's energies, in HSE06's gap of 1.7 eV, has (0/−1) at 0.37 eV; (−1/−2) at 0.66 eV.", "At a charge of −2, it has 4 As at 2.61 Å, where Ga had 4 As at 2.46 Å. At a charge of −1, with one unpaired electron and 52% of the atoms' spin on one As, it has 4 As at 2.64 to 2.68 Å, where Ga had 4 As at 2.46 Å, and lies 0.4 Å off the site. At a charge of 0, with two unpaired electrons and 53% of the atoms' spin on two As, it has 4 As at 2.71 Å, where Ga had 4 As at 2.46 Å, and lies 0.4 Å off the site.", "The defect's own relaxation in DD-RSH-CAM gained 0.01 eV at +4, 0.25 eV at +2, 0.01 eV at +1, 0.01 eV at 0, 0.01 eV at −1 and 0.00 eV at −2.", "At a charge of −1 the defect can capture an electron from the conduction-band bottom, which frees 1.17 eV. The atoms then move, by 4.8 amu^½ Å in mass-weighted distance, and give 0.21 eV to phonons, so the emission peaks at 0.96 eV. By the forces that set off that motion, the phonons' mean energy is 22 meV, and so the Huang–Rhys factor is 9.3. That makes the band 0.16 eV wide at half its height in the cold, and 0.25 eV at 300 K. The two states' parabolas cross 1.1 eV up, which is the classical barrier to capture without light. Any error in DD-RSH-CAM's gap passes into these energies. Stiff modes rule the phonons' mean energy, so the Huang–Rhys factor is a lower bound. This hybrid's light, as it's calculated here, wasn't checked against measurement.", "The search can miss holes that are trapped on separate anions, and the hybrid was given a further start for them only where its notes say so, on one choice of atoms. So a state with several holes may lie lower than any here, by some tenths of an eV or more, which would move or add levels on the valence band's side."]}, "run_times": ["HSE06 single point, with a search for lower states, in our DFT code, 2 runs (48 atoms): 45 to 113 s each on 8 vCPUs (AMD EPYC).", "HSE06 relaxation, with a search for lower states, in our DFT code, 10 runs (48 atoms): 70 to 3,539 s each on 8 vCPUs (AMD EPYC, Intel Xeon).", "HSE06 band edges of the host in our DFT code (8 atoms): 5 s on 16 vCPUs (AMD EPYC).", "HSE06 relaxation of the host's own cell in our DFT code (8 atoms): 14 s on 8 vCPUs (AMD EPYC).", "HSE06 band edges of the host in our DFT code (8 atoms): 12 s on 8 vCPUs (AMD EPYC).", "DD-RSH-CAM single point, with a search for lower states, in our DFT code, 2 runs (48 atoms): 83 to 141 s each on 8 vCPUs (AMD EPYC).", "DD-RSH-CAM relaxation, with a search for lower states, in our DFT code, 10 runs (48 atoms): 105 to 950 s each on 8 vCPUs (AMD EPYC, Intel Xeon).", "DD-RSH-CAM band edges of the host in our DFT code (8 atoms): 8 s on 16 vCPUs (AMD EPYC).", "DD-RSH-CAM relaxation of the host's own cell in our DFT code (8 atoms): 29 s on 8 vCPUs (Intel Xeon).", "DD-RSH-CAM band edges of the host in our DFT code (8 atoms): 76 s on 8 vCPUs (Intel Xeon).", "HSE06 single point of a reference in our DFT code, 2 runs (1 to 4 atoms): 14 to 23 s each on 8 vCPUs (AMD EPYC).", "r²SCAN single point, with a search for lower states, in our DFT code, 4 runs (48 atoms): 27 to 113 s each on 8 vCPUs (AMD EPYC, Intel Xeon).", "r²SCAN single point of a reference in our DFT code, 2 runs (1 to 4 atoms): 4 to 5 s each on 8 vCPUs (AMD EPYC, Intel Xeon).", "G₀W₀ of the host in our DFT code (8 atoms): 9 s on 16 vCPUs (AMD EPYC).", "G₀W₀ of a doped supercell in our DFT code (48 atoms): 46 s on 16 vCPUs (AMD EPYC)."]}